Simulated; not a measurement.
{"formula": "Ti3Fe2Pd", "space_group": "P4/mmm", "property": "magnetic moments under pressure", "method": {"name": "r²SCAN, from cells of slightly less and more volume with the shape and atoms relaxed, at 0 K", "program": "dft", "known_error": "In our tests of r²SCAN on three strongly magnetic metals, the net moment's fall with pressure was within 12% of the measured one in two of them, but three times too small in YFe₂, and in 29 crystals whose d ln m/d ln V was 1 or more, another meta-GGA found no magnetic order in half, and typically differed by a factor of two in the rest."}, "notes": ["The remaining notes are on the crystal's structure and ground state.", "r²SCAN can give a metal moments that are too large, or that the real one lacks, and can choose the wrong order."], "values": {"log_moment_slope_with_log_volume": 2.73, "hydrostatic_bulk_modulus_GPa": 143}, "structure": {"cell": {"a": 3.014, "c": 9.361}, "sites": [["Ti", "1a", 0, 0, 0], ["Ti", "2g", 0, 0, 0.3137], ["Fe", "2h", 0.5, 0.5, 0.1643], ["Pd", "1d", 0.5, 0.5, 0.5]], "relaxed_in": "r²SCAN", "starting_structure": "a calculated one from the Alexandria database"}, "ground_state": {"method": "r²SCAN", "program": "dft", "energy_above_hull_meV_per_atom": 0, "magnetic_order": "antiferromagnetic"}, "notes_on_the_results": {"notes": ["With 2% less and more volume (steps of 0.02 in ln V), and the shape and atoms relaxed, in the same magnetic order, the pressure changes by +3.00 and −2.72 GPa, which is a bulk modulus of 143 GPa. Each 1% of volume changes a by 0.36% and c by 0.29%.", "The integral of the spin density's size, which is 1.09 μB per atom, changes by −5.46% when squeezed and by +5.47% when stretched, so d ln m/d ln V is 2.73."]}, "run_times": {"this_property": ["r²SCAN relaxation in a fixed cell, 7 runs (12 atoms, 512 k-points, spin-polarised): from 25 s (2 steps) to 41 s (4 steps) on 16 vCPUs (AMD EPYC), summing to 3.8 min."]}}